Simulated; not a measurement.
{"formula": "C16H24CaN6O10S4", "space_group": "P-1", "property": "electric field gradients and quadrupole couplings", "method": {"name": "r²SCAN+rVV10", "program": "dft", "known_error": "In our tests on 74 crystals, 83 quadrupole couplings of various elements lay typically 10% from the measured ones, and within 25% four times in five, though small ones can be far off."}, "notes": ["The gradients are for atoms at rest. Vzz is the tensor's principal value of largest size. A coupling is the size of eQVzz/h, for the isotope's tabulated quadrupole moment Q (Stone, IAEA, INDC(NDS)-0833, 2021). A site's number counts its element's sites in the structure's order.", "Our tests had no ²H, and no ¹⁴N in a molecule. Where water or a CH₃, NH₃ or NH₄ group turns, a measured coupling is an average, and can be far smaller.", "The remaining notes are on the crystal's structure and ground state.", "In a crystal of molecules, the gap in r²SCAN+rVV10 was typically 35 to 45% narrower than by G₀W₀ in our tests."], "caution": "Some of these results are doubtful; see the notes after them.", "values": {"sites": {"Ca": {"Vzz_1e21_V_per_m2": 2.4, "asymmetry": 0.79, "isotope": "43Ca", "quadrupole_coupling_size_MHz": 2.36, "highest_NQR_line_MHz": 0.473}, "C1": {"Vzz_1e21_V_per_m2": 3.02, "asymmetry": 0.1}, "C2": {"Vzz_1e21_V_per_m2": 3.32, "asymmetry": 0.05}, "C3": {"Vzz_1e21_V_per_m2": 3.04, "asymmetry": 0.22}, "C4": {"Vzz_1e21_V_per_m2": 3.2, "asymmetry": 0.21}, "C5": {"Vzz_1e21_V_per_m2": -2.07, "asymmetry": 0.27}, "C6": {"Vzz_1e21_V_per_m2": 2.29, "asymmetry": 0.37}, "C7": {"Vzz_1e21_V_per_m2": 2.41, "asymmetry": 0.41}, "C8": {"Vzz_1e21_V_per_m2": 2.61, "asymmetry": 0.5}, "O1": {"Vzz_1e21_V_per_m2": -14.0, "asymmetry": 0.85, "isotope": "17O", "quadrupole_coupling_size_MHz": 8.65, "highest_NQR_line_MHz": 2.35}, "O2": {"Vzz_1e21_V_per_m2": 12.7, "asymmetry": 0.08, "isotope": "17O", "quadrupole_coupling_size_MHz": 7.86, "highest_NQR_line_MHz": 2.36}, "O3": {"Vzz_1e21_V_per_m2": 12.3, "asymmetry": 0.05, "isotope": "17O", "quadrupole_coupling_size_MHz": 7.6, "highest_NQR_line_MHz": 2.28}, "O4": {"Vzz_1e21_V_per_m2": -13.9, "asymmetry": 0.8, "isotope": "17O", "quadrupole_coupling_size_MHz": 8.63, "highest_NQR_line_MHz": 2.36}, "O5": {"Vzz_1e21_V_per_m2": 12.4, "asymmetry": 0.1, "isotope": "17O", "quadrupole_coupling_size_MHz": 7.65, "highest_NQR_line_MHz": 2.29}, "N1": {"Vzz_1e21_V_per_m2": -10.8, "asymmetry": 0.38, "Vzz_axis": "at 42° to its shortest bond (to C)", "isotope": "14N", "quadrupole_coupling_size_MHz": 5.33, "highest_NQR_line_MHz": 4.51}, "N2": {"Vzz_1e21_V_per_m2": -6.92, "asymmetry": 0.38, "Vzz_axis": "at 85° to the line to its nearest atom, an H", "isotope": "14N", "quadrupole_coupling_size_MHz": 3.42, "highest_NQR_line_MHz": 2.89}, "N3": {"Vzz_1e21_V_per_m2": -8.66, "asymmetry": 0.59, "Vzz_axis": "at 88° to the line to its nearest atom, an H", "isotope": "14N", "quadrupole_coupling_size_MHz": 4.28, "highest_NQR_line_MHz": 3.84}, "H1": {"Vzz_1e21_V_per_m2": 2.9, "asymmetry": 0.07, "isotope": "2H", "quadrupole_coupling_size_MHz": 0.201, "highest_NQR_line_MHz": 0.154}, "H2": {"Vzz_1e21_V_per_m2": 3.75, "asymmetry": 0.12, "isotope": "2H", "quadrupole_coupling_size_MHz": 0.259, "highest_NQR_line_MHz": 0.202}, "H3": {"Vzz_1e21_V_per_m2": 2.84, "asymmetry": 0.06, "isotope": "2H", "quadrupole_coupling_size_MHz": 0.196, "highest_NQR_line_MHz": 0.15}, "H4": {"Vzz_1e21_V_per_m2": 2.92, "asymmetry": 0.05, "isotope": "2H", "quadrupole_coupling_size_MHz": 0.202, "highest_NQR_line_MHz": 0.154}, "H5": {"Vzz_1e21_V_per_m2": 2.85, "asymmetry": 0.05, "isotope": "2H", "quadrupole_coupling_size_MHz": 0.197, "highest_NQR_line_MHz": 0.15}, "H6": {"Vzz_1e21_V_per_m2": 3.66, "asymmetry": 0.13, "isotope": "2H", "quadrupole_coupling_size_MHz": 0.253, "highest_NQR_line_MHz": 0.198}, "H7": {"Vzz_1e21_V_per_m2": 3.77, "asymmetry": 0.13, "isotope": "2H", "quadrupole_coupling_size_MHz": 0.26, "highest_NQR_line_MHz": 0.204}, "H8": {"Vzz_1e21_V_per_m2": 3.5, "asymmetry": 0.17, "isotope": "2H", "quadrupole_coupling_size_MHz": 0.242, "highest_NQR_line_MHz": 0.191}, "H9": {"Vzz_1e21_V_per_m2": 2.69, "asymmetry": 0.12, "isotope": "2H", "quadrupole_coupling_size_MHz": 0.186, "highest_NQR_line_MHz": 0.145}, "H10": {"Vzz_1e21_V_per_m2": 3.4, "asymmetry": 0.15, "isotope": "2H", "quadrupole_coupling_size_MHz": 0.235, "highest_NQR_line_MHz": 0.185}, "H11": {"Vzz_1e21_V_per_m2": 3.35, "asymmetry": 0.17, "isotope": "2H", "quadrupole_coupling_size_MHz": 0.232, "highest_NQR_line_MHz": 0.184}, "H12": {"Vzz_1e21_V_per_m2": 2.98, "asymmetry": 0.22, "isotope": "2H", "quadrupole_coupling_size_MHz": 0.206, "highest_NQR_line_MHz": 0.166}, "S1": {"Vzz_1e21_V_per_m2": -1.55, "asymmetry": 0.83, "isotope": "33S", "quadrupole_coupling_size_MHz": 2.6, "highest_NQR_line_MHz": 1.44}, "S2": {"Vzz_1e21_V_per_m2": 21.7, "asymmetry": 0.44, "isotope": "33S", "quadrupole_coupling_size_MHz": 36.4, "highest_NQR_line_MHz": 18.8}}}, "structure": {"cell": {"a": 6.662, "b": 9.652, "c": 10.758, "alpha": 64.03, "beta": 86.61, "gamma": 83.13}, "sites": [["Ca", "1a", 0, 0, 0], ["C", "2i", 0.0468, 0.3665, 0.4234], ["C", "2i", 0.0913, 0.2451, 0.5529], ["C", "2i", 0.0907, 0.3439, 0.3056], ["C", "2i", 0.1774, 0.1023, 0.5638], ["C", "2i", 0.1789, 0.2014, 0.3162], ["C", "2i", 0.2227, 0.0765, 0.4463], ["C", "2i", 0.3112, 0.9246, 0.4612], ["C", "2i", 0.432, 0.547, 0.7098], ["O", "2i", 0.0992, 0.7363, 0.0985], ["O", "2i", 0.1348, 0.0565, 0.1665], ["O", "2i", 0.1638, 0.3343, 0.0474], ["O", "2i", 0.3024, 0.0638, 0.8854], ["O", "2i", 0.4589, 0.1545, 0.1568], ["N", "2i", 0.3365, 0.8116, 0.5822], ["N", "2i", 0.3847, 0.5652, 0.8236], ["N", "2i", 0.4174, 0.6738, 0.5874], ["H", "2i", -0.0242, 0.4781, 0.4128], ["H", "2i", 0.04, 0.6796, 0.0565], ["H", "2i", 0.0579, 0.2603, 0.6464], ["H", "2i", 0.0555, 0.4359, 0.2042], ["H", "2i", 0.2108, 0.0078, 0.6646], ["H", "2i", 0.2226, 0.6792, 0.1488], ["H", "2i", 0.3571, 0.1636, 0.8482], ["H", "2i", 0.3446, 0.6739, 0.8146], ["H", "2i", 0.3539, 0.9088, 0.3684], ["H", "2i", 0.4064, 0.9898, 0.8732], ["H", "2i", 0.3574, 0.4718, 0.9128], ["H", "2i", 0.4532, 0.6582, 0.4998], ["S", "2i", 0.239, 0.1857, 0.1597], ["S", "2i", 0.4844, 0.6276, 0.2884]], "relaxed_in": "r²SCAN+rVV10", "starting_structure": "a measured one from the Crystallography Open Database"}, "ground_state": {"method": "r²SCAN+rVV10", "program": "dft", "energy_above_hull_meV_per_atom": 191, "magnetic_order": "none"}, "notes_on_the_results": {"notes": ["By Löwdin's projections, N1's p orbital along the axis of Vzz holds 1.57 electrons, and the two across it 1.09 each on average; N2's p orbital along the axis of Vzz holds 1.62 electrons, and the two across it 1.29 each on average; N3's p orbital along the axis of Vzz holds 1.56 electrons, and the two across it 1.18 each on average. These counts move charge from anions to cations, so they compare only between sites with like neighbours, and to about 0.03 electron. In our tests such counts followed large changes of a gradient, but not always those of about 10%.", "Where the asymmetry is near 1, Vzz's sign and axis say little.", "The remaining notes are on the crystal's structure and ground state.", "Its volume ends 5% smaller than in the measured structure from which it began. The calculation leaves out thermal and zero-point expansion."]}, "run_times": {"this_property": ["r²SCAN+rVV10 single point with electric field gradients (61 atoms, 72 k-points): 23 s on 16 vCPUs (AMD EPYC).", "r²SCAN+rVV10 single point (61 atoms, 72 k-points): 35 s on 16 vCPUs (AMD EPYC).", "Together these used 15 vCPU-minutes."]}}